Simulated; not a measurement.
{"formula": "SrCa(CO3)2", "space_group": "Pmc2_1", "property": "phonon spectrum", "method": {"name": "harmonic phonons by finite displacements in r²SCAN", "program": "The DFT code for the forces and phonopy 4.13 for the interpolation, with our own scripts for the force constants and sums", "known_error": "In our tests of r²SCAN on insulators without moments, the highest optical frequency at Γ, without any longitudinal shift, was typically 1.3% from the measured one (91 crystals) and the entropy at 298 K 1.2% (62), with nine in ten within about 6 and 4%, but one soft polar mode was 30% too low."}, "notes": ["The force constants are from frozen waves at 10 distinct wavevectors, on a superlattice that is at least 14 Å across.", "The LO–TO splitting is from Born charges and ε∞ found by perturbation theory with r²SCAN.", "The optical frequencies at Γ are without the shift of the longitudinal modes.", "The sums over the modes are given whether or not the crystal survives to each temperature, and leave out anharmonicity and thermal expansion.", "An instability between the calculated wavevectors could be missed, as could a weak one to a uniform strain.", "The Debye temperature is that of a Debye spectrum with the same mean frequency, and can lie far from the usual one, which rests on the sound waves.", "The dispersion's lines are in the reciprocal axes of the conventional cell, and run from Γ up to the wave that doubles the primitive cell. A point with * is interpolated, which is least sure for the lowest branches, and can make a real mode imaginary. At ζ = 0 the longitudinal modes have their shift for that direction.", "Wavevectors q are in the reciprocal axes of the conventional cell.", "The remaining notes are on the crystal's structure and ground state.", "The gap in r²SCAN is typically 20 to 30% too narrow, by our tests."], "structure": {"cell": {"a": 5.246, "b": 6.393, "c": 7.343}, "sites": [["Sr", "2a", 0, 0.1115, 0], ["Ca", "2b", 0.5, 0.4823, 0.2947], ["C", "2a", 0, 0.4139, 0.5835], ["C", "2b", 0.5, 0.0383, 0.3222], ["O", "2a", 0, 0.2436, 0.6702], ["O", "2b", 0.5, 0.1504, 0.881], ["O", "4c", 0.211, 0.4923, 0.041], ["O", "4c", 0.2884, 0.1372, 0.2967]], "relaxed_in": "r²SCAN", "starting_structure": "a calculated one from the Materials Project"}, "values": {"has_imaginary_modes": false, "highest_frequency_cm-1": 1611, "optical_frequencies_at_gamma_cm-1": [90, 93, 103, 106, 125, 125, 140, 143, 146, 154, 169, 172, 178, 178, 181, 196, 197, 201, 206, 207, 214, 216, 218, 238, 239, 246, 257, 263, 270, 280, 284, 292, 310, 681, 683, 689, 690, 704, 709, 717, 723, 853, 864, 866, 874, 1082, 1082, 1100, 1101, 1372, 1374, 1418, 1436, 1457, 1484, 1532, 1553], "highest_longitudinal_frequency_at_gamma_cm-1": 1611, "frequencies_at_zone_boundary_cm-1": {"q = (1/2, 0, 0)": [56, 66, 86, 92, 104, 107, 114, 115, 125, 144, 155, 156, 173, 175, 179, 181, 185, 186, 198, 201, 211, 213, 216, 219, 237, 238, 239, 241, 260, 265, 266, 275, 282, 285, 291, 313, 688, 690, 690, 693, 706, 708, 716, 716, 853, 864, 864, 872, 1079, 1080, 1097, 1097, 1391, 1437, 1445, 1480, 1482, 1484, 1531, 1535], "q = (0, 1/2, 0)": [56, 68, 70, 79, 108, 111, 120, 126, 133, 146, 159, 162, 162, 170, 172, 176, 180, 182, 186, 195, 205, 211, 212, 213, 214, 221, 225, 241, 264, 272, 274, 279, 286, 296, 300, 308, 684, 684, 687, 689, 708, 708, 715, 718, 853, 865, 866, 875, 1082, 1083, 1101, 1101, 1367, 1374, 1423, 1435, 1467, 1511, 1579, 1596], "q = (1/2, 0, 1/2)": [58, 58, 95, 95, 111, 111, 126, 126, 139, 139, 156, 156, 166, 166, 171, 171, 183, 183, 216, 216, 218, 218, 224, 224, 236, 236, 241, 241, 242, 242, 259, 259, 285, 285, 308, 308, 689, 689, 692, 692, 707, 707, 716, 716, 859, 859, 868, 868, 1080, 1080, 1097, 1097, 1427, 1427, 1460, 1460, 1469, 1469, 1528, 1528], "q = (0, 0, 1/2)": [64, 64, 66, 66, 100, 100, 110, 110, 138, 138, 140, 140, 168, 168, 175, 175, 184, 184, 194, 194, 196, 196, 214, 214, 221, 221, 243, 243, 245, 245, 274, 274, 276, 276, 343, 343, 682, 682, 689, 689, 706, 706, 721, 721, 861, 861, 873, 873, 1082, 1082, 1101, 1101, 1373, 1373, 1427, 1427, 1475, 1475, 1551, 1551], "q = (0, 1/2, 1/2)": [79, 79, 88, 88, 98, 98, 130, 130, 140, 140, 157, 157, 165, 165, 170, 170, 192, 192, 195, 195, 200, 200, 212, 212, 224, 224, 235, 235, 242, 242, 277, 277, 278, 278, 326, 326, 684, 684, 688, 688, 708, 708, 717, 717, 860, 860, 870, 870, 1083, 1083, 1101, 1101, 1370, 1370, 1429, 1429, 1491, 1491, 1572, 1572], "q = (1/2, 1/2, 0)": [79, 81, 100, 110, 113, 122, 127, 131, 136, 141, 160, 161, 169, 172, 176, 177, 182, 184, 189, 200, 205, 205, 228, 230, 233, 234, 243, 251, 252, 261, 265, 277, 287, 287, 289, 320, 688, 692, 692, 692, 706, 706, 713, 713, 853, 864, 864, 872, 1080, 1081, 1097, 1097, 1389, 1406, 1436, 1449, 1460, 1516, 1544, 1578], "q = (1/2, 1/2, 1/2)": [98, 98, 105, 105, 113, 113, 133, 133, 150, 150, 155, 155, 159, 159, 171, 171, 190, 190, 204, 204, 224, 224, 225, 225, 232, 232, 237, 237, 252, 252, 262, 262, 280, 280, 309, 309, 690, 690, 692, 692, 706, 706, 713, 713, 859, 859, 868, 868, 1080, 1080, 1097, 1097, 1397, 1397, 1444, 1444, 1502, 1502, 1545, 1545]}, "dispersion_cm-1": {"(ζ, 0, 0)": {"ζ = 0": [0, 0, 0, 90, 93, 106, 107, 125, 136, 140, 143, 146, 154, 169, 178, 178, 181, 185, 197, 201, 201, 206, 207, 214, 216, 218, 238, 239, 246, 257, 269, 280, 284, 292, 310, 344, 681, 684, 689, 690, 704, 709, 717, 723, 853, 864, 865, 874, 1082, 1082, 1100, 1101, 1374, 1418, 1426, 1457, 1484, 1523, 1532, 1553], "ζ = 1/4*": [38, 49, 66, 93, 105, 107, 121, 126, 127, 139, 146, 155, 170, 172, 174, 177, 183, 189, 192, 199, 200, 210, 216, 218, 225, 231, 235, 243, 243, 257, 268, 274, 291, 293, 304, 327, 685, 685, 690, 690, 707, 708, 717, 721, 853, 864, 865, 873, 1081, 1081, 1099, 1099, 1383, 1426, 1438, 1460, 1483, 1511, 1532, 1542], "ζ = 1/2": [56, 66, 86, 92, 104, 107, 114, 115, 125, 144, 155, 156, 173, 175, 179, 181, 185, 186, 198, 201, 211, 213, 216, 219, 237, 238, 239, 241, 260, 265, 266, 275, 282, 285, 291, 313, 688, 690, 690, 693, 706, 708, 716, 716, 853, 864, 864, 872, 1079, 1080, 1097, 1097, 1391, 1437, 1445, 1480, 1482, 1484, 1531, 1535]}, "(0, ζ, 0)": {"ζ = 0": [0, 0, 0, 90, 93, 103, 106, 125, 125, 140, 143, 146, 155, 169, 172, 178, 180, 183, 196, 197, 201, 207, 214, 216, 218, 223, 238, 246, 256, 263, 270, 280, 284, 292, 308, 340, 681, 683, 689, 689, 704, 709, 718, 723, 853, 864, 866, 876, 1082, 1082, 1101, 1101, 1372, 1374, 1418, 1436, 1457, 1532, 1537, 1611], "ζ = 1/4*": [32, 38, 83, 85, 100, 107, 115, 118, 122, 134, 153, 160, 165, 168, 169, 171, 178, 191, 191, 201, 202, 209, 209, 212, 217, 224, 225, 243, 263, 264, 271, 279, 287, 291, 307, 326, 683, 684, 688, 689, 706, 710, 717, 720, 853, 864, 866, 875, 1082, 1082, 1101, 1101, 1369, 1375, 1420, 1436, 1462, 1516, 1561, 1605], "ζ = 1/2": [56, 68, 70, 79, 108, 111, 120, 126, 133, 146, 159, 162, 162, 170, 172, 176, 180, 182, 186, 195, 205, 211, 212, 213, 214, 221, 225, 241, 264, 272, 274, 279, 286, 296, 300, 308, 684, 684, 687, 689, 708, 708, 715, 718, 853, 865, 866, 875, 1082, 1083, 1101, 1101, 1367, 1374, 1423, 1435, 1467, 1511, 1579, 1596]}, "(0, 0, ζ)": {"ζ = 0": [0, 0, 0, 90, 94, 103, 106, 125, 125, 140, 143, 146, 154, 172, 178, 178, 181, 189, 196, 198, 201, 206, 207, 216, 217, 218, 239, 244, 257, 263, 269, 270, 280, 284, 310, 355, 681, 683, 689, 689, 705, 709, 717, 723, 856, 865, 872, 874, 1082, 1082, 1100, 1102, 1372, 1374, 1418, 1436, 1463, 1484, 1553, 1554], "ζ = 1/4*": [33, 35, 61, 87, 87, 100, 102, 127, 128, 135, 145, 150, 158, 170, 171, 177, 182, 185, 195, 196, 198, 205, 209, 217, 219, 228, 234, 243, 246, 257, 270, 273, 278, 279, 325, 352, 682, 683, 689, 689, 705, 708, 718, 722, 857, 864, 872, 874, 1082, 1082, 1100, 1101, 1372, 1373, 1421, 1433, 1467, 1482, 1551, 1553], "ζ = 1/2": [64, 64, 66, 66, 100, 100, 110, 110, 138, 138, 140, 140, 168, 168, 175, 175, 184, 184, 194, 194, 196, 196, 214, 214, 221, 221, 243, 243, 245, 245, 274, 274, 276, 276, 343, 343, 682, 682, 689, 689, 706, 706, 721, 721, 861, 861, 873, 873, 1082, 1082, 1101, 1101, 1373, 1373, 1427, 1427, 1475, 1475, 1551, 1551]}}, "density_of_states": {"bin_width_cm-1": 100, "percent_of_modes": [7, 26, 24, 3, 0, 0, 7, 7, 7, 0, 6, 1, 0, 2, 7, 4, 0]}, "mean_frequency_cm-1": 533, "mean_frequency_by_element_cm-1": {"Sr": 136, "Ca": 211, "C": 1010, "O": 495}, "debye_temperature_of_the_mean_frequency_K": 1023, "widest_gap_cm-1": 326, "branch_groups": [{"branches": 36, "range_cm-1": [0, 355], "kinetic_energy_percent": {"O": 60, "Sr": 17, "Ca": 17}}, {"branches": 4, "range_cm-1": [681, 693], "kinetic_energy_percent": {"O": 92}}, {"branches": 4, "range_cm-1": [704, 723], "kinetic_energy_percent": {"O": 92}}, {"branches": 4, "range_cm-1": [853, 876], "kinetic_energy_percent": {"C": 78, "O": 22}}, {"branches": 2, "range_cm-1": [1079, 1083], "kinetic_energy_percent": {"O": 100}}, {"branches": 2, "range_cm-1": [1097, 1102], "kinetic_energy_percent": {"O": 99}}, {"branches": 8, "range_cm-1": [1367, 1611], "kinetic_energy_percent": {"C": 72, "O": 28}}], "zero_point_energy_meV_per_atom": 99.2, "vibrational_free_energy_meV_per_atom": {"50 K": 99, "100 K": 97, "200 K": 88, "298 K": 72, "600 K": -9, "1000 K": -165}, "vibrational_entropy_J_per_K_mol_atoms": {"50 K": 1.3, "100 K": 5.2, "200 K": 12.8, "298 K": 18.7, "600 K": 31.7, "1000 K": 42.9}, "isochoric_heat_capacity_J_per_K_mol_atoms": {"50 K": 3.1, "100 K": 8.5, "200 K": 13.4, "298 K": 16.1, "600 K": 20.8, "1000 K": 23.1}, "isochoric_specific_heat_at_298_K_J_per_g_K": 0.65, "mean_on_site_force_constant_N_per_m": {"Sr": 113, "Ca": 122, "C": 899, "O": 386}, "rms_displacement_along_one_axis_at_298_K_Å": {"Sr": 0.087, "Ca": 0.093, "C": 0.087, "O": 0.112}, "rms_displacement_along_one_axis_at_0_K_Å": {"Sr": 0.041, "Ca": 0.05, "C": 0.053, "O": 0.064}, "rms_displacement_by_axis_at_298_K_Å": {"Sr": {"a": 0.092, "b": 0.082, "c": 0.088}, "Ca": {"a": 0.091, "b": 0.099, "c": 0.089}, "C": {"a": 0.088, "b": 0.085, "c": 0.089}, "O": {"a": 0.109, "b": 0.104, "c": 0.123}}}, "ground_state": {"method": "r²SCAN", "program": "dft", "energy_above_hull_meV_per_atom": 3, "magnetic_order": "none"}, "notes_on_the_results": {"notes": ["The zone's boundary is listed only where a wave doubles the cell. The softest mode there has 56% of its kinetic energy on O and 31% on Ca. O moves furthest."]}, "run_times": {"this_property": ["r²SCAN single point (20 atoms, 64 k-points): 24 s on 4 vCPUs (AMD EPYC).", "r²SCAN single point, 210 runs: from 6 s (20 atoms, 64 k-points) to 41 s (80 atoms, 16 k-points) on 16 vCPUs, summing to 72 min.", "r²SCAN DFPT permittivity and Born charges with their ground state (20 atoms, 54 k-points, further k-points of its own for the field's response): 14 s on 16 vCPUs (AMD EPYC).", "phonopy, phonon spectrum and thermal properties from given force constants (20 atoms): 4 s on 4 vCPUs (AMD EPYC).", "phonopy, phonon density of states from given force constants (20 atoms): 3 s on 4 vCPUs (AMD EPYC).", "phonopy, phonon dispersion from given force constants (20 atoms): 2 s on 4 vCPUs (AMD EPYC).", "Together these used 19 vCPU-hours."]}}